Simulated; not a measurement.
{"formula": "SnO2", "space_group": "P4_2/mnm", "property": "relaxed structure and ground state", "method": {"name": "LDA", "program": "dft", "in_general": "The crystal is relaxed with density functional theory in a plane-wave PAW code, using LDA, the local density approximation, with spin. DFT starts from a learned potential's guess (PET-MAD or PET-OMat) where that lies near the starting structure, and from the starting structure too where the guess goes far. A few collinear magnetic orders are tried wherever a moment survives, and the relaxation keeps the starting symmetry unless such an order lowers it. All this is at 0 K, for perfectly ordered crystals, without zero-point energy, spin–orbit coupling, a Hubbard U or long-range dispersion forces.", "caveats": ["Its PAW files were made for PBE, and in tests two programs' LDA formation energies typically differed by 0.01 eV per atom, and by 0.02 in oxides."]}, "structure": {"cell": {"a": 4.723, "c": 3.19}, "sites": [["Sn", "2a", 0, 0, 0], ["O", "4f", 0.3061, 0.3061, 0]], "relaxed_in": "LDA", "starting_structure": "a measured one from the Crystallography Open Database", "before_relaxation": {"space_group": "P4_2/mnm", "cell": {"a": 4.737, "c": 3.186}, "sites": [["Sn", "2a", 0, 0, 0], ["O", "4f", 0.3056, 0.3056, 0]]}}, "values": {"volume_Å3_per_atom": 11.86, "density_g_per_cm3": 7.03, "formation_energy_eV_per_atom": -1.982, "band_gap_eV": 1.16, "least_direct_gap_eV": 1.16, "magnetic_order": "none"}, "measured": ["Measured at an unlisted temperature: a = 4.737 Å and c = 3.186 Å (Bolzan et al., Acta Crystallographica B, 1997; COD 2101853). The relaxed volume is 0.5% smaller. In the measured cell, the relaxed fractional coordinates put every atom within 0.01 Å of its measured place."], "notes_on_the_results": {"notes": ["Relaxed SnO₂: space group P4_2/mnm, 6 atoms in the primitive cell, 11.86 Å³ per atom, 7.03 g/cm³", "Neighbours: Sn has 6 O (2 at 2.04 and 4 at 2.05 Å) [SnO₆ octahedron, angles 78 to 102°]. O has 3 Sn (1 at 2.04 and 2 at 2.05 Å). The shortest Sn–Sn distance is 3.19 Å.", "Formation energy: −1.982 eV per atom, from white Sn (space group I4_1/amd; LDA puts this form 18 meV per atom lower than grey Sn) and O₂ molecules.", "Magnetism: no moments survive from a start with parallel spins.", "Band gap (LDA): 1.16 eV, direct, at Γ."]}, "run_times": {"this_calculation": ["LDA single point, 2 runs (6 atoms): 2 s (504 k-points) and 3 s (175 k-points, spin-polarised) on 4 vCPUs (Intel Xeon).", "LDA relaxation (6 atoms, 175 k-points, 7 steps): 9 s on 4 vCPUs (Intel Xeon).", "LDA single point with band energies, 2 runs (6 atoms, 175 k-points): 1 s (bands at 3 k-points) and 3 s (bands at 93 k-points) on 4 vCPUs (Intel Xeon).", "Together these used 72 vCPU-seconds."]}}